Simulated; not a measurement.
{"property": "adsorption energy", "adsorbate": "CF", "adsorbate_name": "carbon monofluoride", "adsorbate_formula": "CF", "surface": "α-quartz SiO₂(0001) with 9.7 geminal silanols per nm²", "series": ["Adsorption of CFx on α-quartz SiO₂(0001) with 9.7 geminal silanols per nm², changing the number of F", "Adsorption of CF on hydroxylated SiO₂, changing its form and face"], "definition": "The energy of the slab with one adsorbate, less those of the relaxed clean slab and the free adsorbate, so that a negative one means binding. It has no zero-point, thermal or spin–orbit term.", "method": "Plane-wave PAW DFT, with a dipole correction and Gaussian smearing of 0.01 eV, extrapolated to none. r²SCAN+rVV10 relaxed the slabs at a cutoff of 570 eV with the Γ point. rev-vdW-DF2, RPBE-D3, HSE06-D3 and ωB97M-V are self-consistent single points on those structures, at 510 eV (570 for ωB97M-V). D3 is the dftd3 library's, with zero damping for RPBE and Becke–Johnson damping for HSE06. The free adsorbate is in a box, at Γ. The DFT code's cutoffs are the middle of a smooth edge, and its single points have its search for lower electronic states. Its runs with the adsorbate are spin-polarised, with the total moment held.", "slab": "The slab was cut from the bulk crystal, with five planes of Si. Its lowest layers are held at the bulk's places, and their cut bonds are capped with OH. Its top was annealed with the learned potential PET-MAD-S 1.6, and r²SCAN+rVV10 then chose among several forms. Its cell has 35 Si, 84 O and 28 H, and one adsorbate on one side, which is 0.70 per nm².", "search": "The learned potential PET-MAD with D3 proposed poses from 80 starts and 24 further moves, and a second search proposed other sites for a product. DFT took a few steps in 12 trials, and went on to relax 6. The search was for the whole molecule, and didn't look for its reactions, whose products may lie much lower. Starts were put in contact, so a barrier may lie between the gas and a structure here.", "known_errors": "Against 14 measured energies of small molecules on hydroxylated silica, r²SCAN+rVV10 failed our check. It missed them by 0.51 eV on average (95% of their mean), mostly binding too strongly, and changes between like cases by 0.30 eV (326%). The other methods' errors in the energies were 83% in rev-vdW-DF2, 78% in RPBE-D3, 101% in HSE06-D3 and 93% in ωB97M-V. All but one of those cases set a powder against the best site of a small patch of glass, which has deep hollows and strained Si. They leave out additions across a Si–O bond, by a rule made after the first results. On quartz, the one crystal, r²SCAN+rVV10's error was 5%. None of those adsorbates had F. In 76 adsorptions of molecules on silicon and, less often, its oxide and nitride, mostly weak ones, the mean differences from our values corrected to CCSD(T) were 8% (0.05 eV) for r²SCAN+rVV10, 10% for rev-vdW-DF2, 12% for ωB97M-V, 15% for RPBE-D3 and 17% for HSE06-D3. In 70 random cases, two searches that were at least as thorough as this one differed by over 0.05 eV in five (by up to 1.2 eV, or about 50%), and in a sixth only one of them found a minimum with the molecule whole. So a lower structure is missed in a few per cent or more. In 25 cases, 1.3 to 2 times the area moved the energy by 0.02 eV on average (1%), and 0.19 at most. In 27 cases on nine crystalline faces, a slab half as thick again moved it by 0.01 eV on average (1%) and 0.08 at most, but on rutile TiO₂(110) the thickness moved it by up to 0.3 eV (12%).", "adsorption_energy_eV": {"r²SCAN+rVV10": -0.46, "rev-vdW-DF2": -0.43, "RPBE-D3": -0.16, "HSE06-D3": -0.36, "ωB97M-V": 0.0}, "agreement": "The functionals disagree on the sign, which is negative only in r²SCAN+rVV10, rev-vdW-DF2, RPBE-D3 and HSE06-D3. They span 0.46 eV, or 100% of r²SCAN+rVV10's value.", "lower_product_from_another_start": {"about": "So in r²SCAN+rVV10 the whole adsorbate is at best metastable. The barrier to this wasn't calculated and may be high, and other products may lie lower.", "binding": "It has become CHFO (with OH from the slab, bonded to the surface's Si). Within the slab 1 Si–O bond opened.", "energy_from_the_same_zero_eV": {"r²SCAN+rVV10": -1.84, "rev-vdW-DF2": -1.79, "RPBE-D3": -1.62, "HSE06-D3": -1.85, "ωB97M-V": -1.49}}, "in_r²SCAN+rVV10": {"geometry": {"about": "A bond here is a distance within 0.4 Å of the sum of two covalent radii, or 0.3 Å with H.", "binding": "Its C is bonded to 1 O of the surface.", "bonds_to_the_surface": {"adsorbate C to surface O (which had bonds to 1 H and 1 Si)": {"ang": [1.61], "bond_index_ICOBI": [0.71]}}, "height_of_its_lowest_C_over_the_outermost_O_ang": 1.06, "its_most_changed_bonds_free_and_adsorbed_ang": {"C–F": [[1.275, 1.331]]}, "largest_move_in_the_slab_but_for_H_ang": {"O": 0.37}, "shortest_distance_to_its_periodic_images_ang": 12.15}, "parts_of_the_energy_eV": {"straining_the_slab": 0.68, "straining_the_adsorbate": 0.06, "joining_the_two_in_those_shapes": -1.2}, "rVV10's_term_within_the_whole_eV": -0.11, "bader_charges_e": {"net_on_the_adsorbate's_atoms": -0.1, "at_its_closest_bonds_before_and_after": {"adsorbate C": [0.68, 0.59], "surface O (which had bonds to 1 H and 1 Si)": [-1.5, -1.37]}}, "dipole_of_the_free_adsorbate_debye": 0.84, "shift_of_the_vacuum_level_on_adsorption_eV": 0.28, "moments_muB": {"free_adsorbate": 1.0, "clean_slab": 0.0, "slab_with_the_adsorbate": 1.0, "of_which_on_the_adsorbate_by_hirshfeld": 0.84}, "vibrations": {"about": "Harmonic and unscaled. The slab is fixed but for atoms bonded to the adsorbate (unless 6.5 or more times as heavy as their partner), so some modes are partly the slab's. The zero-point change is with all of it fixed. The adsorbed list has only modes with over 12% of their kinetic energy on the adsorbate. Modes against the surface are rough, and those under 100 cm⁻¹ aren't listed.", "free_per_cm": [1294], "adsorbed_per_cm": [1172, 581, 549, 298, 204, 176, 136], "change_of_zero_point_energy_on_adsorption_eV": 0.07}, "other_relaxed_structures": [{"binding": "Its C is bonded to 1 O of the surface.", "closest_bonds": ["adsorbate C to surface O (which had bonds to 1 H and 1 Si), 1.69 Å"], "energy_from_the_same_zero_eV": -0.32}, {"binding": "No atom of it is within bonding distance of the surface, and it has no ordinary hydrogen bond.", "energy_from_the_same_zero_eV": -0.24}], "structure": {"about": "In Å, from the slab's nearest atom, with z along the outward normal.", "cell_ang": [[12.878, 0.0, 0.0], [-6.439, 11.153, 0.0], [0.0, 0.0, 26.0]], "adsorbate": ["C -1.51 -0.20 0.49", "F -2.10 -0.76 1.54"], "nearest_atoms_of_the_slab": ["H 0.00 0.00 0.00", "O -2.55 -0.54 -0.69", "H -2.85 -1.54 -0.69", "O 0.97 0.22 -0.38", "Si -3.06 0.84 -1.47", "O -1.74 1.61 -1.94", "O -3.02 -3.01 -0.57", "O -3.96 1.75 -0.47", "H 1.21 1.82 -0.52", "H -3.97 -3.25 -0.53", "Si 1.72 -0.76 -1.41", "O -0.79 -3.08 -1.94"]}}, "orbital_levels_from_the_vacuum_eV": {"about": "A thin slab's edges differ from a thick crystal's, and may be those of either face. An empty level within 1.2 eV of the vacuum is left out.", "r²SCAN+rVV10": {"clean_slab_over_the_whole_zone": {"highest_filled": -8.37, "lowest_empty": -1.91}, "free_adsorbate": {"highest_filled": -5.08, "lowest_empty": -3.77}, "with_the_adsorbate_on_the_mesh": {"highest_filled": -4.95, "lowest_empty": -2.16, "shares_of_those_on_the_adsorbate": [0.81, 0.0]}}, "HSE06": {"clean_slab_over_the_whole_zone": {"highest_filled": -9.29, "lowest_empty": -1.64}, "free_adsorbate": {"highest_filled": -5.89, "lowest_empty": -3.22}, "with_the_adsorbate_on_the_mesh": {"highest_filled": -5.64, "lowest_empty": -1.9, "shares_of_those_on_the_adsorbate": [0.81, 0.0]}}}, "runs_below": "They are those on the slab with its adsorbate, and any that ran out of memory. The references' had like inputs, and are left out with their warnings. The first steps were stopped after six on purpose, which the DFT code can call a failure.", "run_times": ["search for poses with the learned potential PET-MAD-S 1.6.0 and D3 (149 atoms): 1,229 s on 16 vCPUs (AMD EPYC).", "r²SCAN+rVV10 first steps from several poses in the DFT code, 4 runs (149 atoms): 105 to 1,637 s each on 8 vCPUs (AMD EPYC, Intel Xeon).", "r²SCAN+rVV10 relaxation, 6 runs (149 atoms): 206 to 817 s each on 8 vCPUs (AMD EPYC).", "relaxations with a learned potential, and not DFT (149 atoms): 22 s on one shared H100.", "r²SCAN+rVV10 forces at displaced structures, for vibrations, in the DFT code (149 atoms): 777 s on 8 vCPUs (AMD EPYC).", "r²SCAN+rVV10 single point, 4 runs (149 atoms): 280 to 774 s each on 8 vCPUs (AMD EPYC, Intel Xeon).", "rev-vdW-DF2 and RPBE single points, 2 runs (149 atoms): 109 to 539 s each on 8 vCPUs (AMD EPYC, Intel Xeon).", "HSE06 single point, 2 runs (149 atoms): 685 to 1,288 s each on 8 vCPUs (AMD EPYC, Intel Xeon).", "run in the DFT code that needed more memory, 2 runs: 196 to 314 s each on 8 vCPUs (AMD EPYC, Intel Xeon).", "ωB97M-V single point, 2 runs (149 atoms): 1,590 to 2,023 s each on 16 vCPUs (AMD EPYC, Intel Xeon)."]}